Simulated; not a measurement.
{"formula": "Pd4Se", "space_group": "Fdd2", "property": "Bader charges", "method": {"name": "r²SCAN, with Bader's analysis of the density", "program": "our DFT code", "known_error": "In our tests on over 100 crystals, our DFT code's and VASP's mean charges of an element differed by 0.01 e in the median, and by about 0.3 e at most, in perchlorates, where our DFT code's match a calculation with all the electrons."}, "notes": ["A Bader charge is not an oxidation state: in a salt it's usually smaller, and in an alloy it also counts how the atoms share the space.", "Our own script averages the atoms' charges, and gives any maximum of the density on a bond between two like atoms of a non-metal or metalloid to those atoms.", "Electrons between the atoms, as in an electride, count as an atom's unless the density has a maximum there."], "values": {"mean_charges_e": {"Pd": 0.01, "Se": -0.04}, "mean_basin_volumes_Å3": {"Pd": 16.1, "Se": 15.3}}, "structure": {"cell": {"a": 9.973, "b": 11.81, "c": 5.425}, "sites": [["Pd", "16b", 0.0716, 0.1189, 0], ["Pd", "16b", 0.0917, 0.1851, 0.5], ["Se", "8a", 0, 0, 0.6104]], "relaxed_in": "r²SCAN", "starting_structure": "a calculated one from the Alexandria database"}, "ground_state": {"method": "r²SCAN", "program": "our DFT code", "energy_above_hull_meV_per_atom": 83, "magnetic_order": "none"}, "notes_on_the_results": {"notes": ["The remaining notes are on the crystal's structure and ground state.", "The crystal lies 83 meV per atom above another structure of this formula, one from the Materials Project in space group P-42_1c."]}, "run_times": {"this_property": ["Our DFT code, r²SCAN single point with Bader charges (10 atoms, 640 k-points): 72 s on 4 vCPUs (AMD EPYC)."]}}